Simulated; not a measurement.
{"material": "amorphous SiO₂/largely crystalline HfO₂ with an oxide layer of Y, at 10.9×10¹⁴ cations/cm²", "family": "thinner and thicker dipole layers between amorphous silica and largely crystalline hafnia", "design": {"dopant": "Y", "codopant": null, "share": 50, "cations": 12}, "added_cations_1e14_per_cm2": {"Y": 10.88}, "method": "Learned potentials made this structure. NEP89 quenched the two films, and PET-MAD relaxed them, and then, with every mass set to 25 u, melted the middle of the stack at 5000 K, held it at 3200 K for 4.5 ps, cooled it to 1400 K in 9 ps and then to 100 K, and relaxed it. r²SCAN at 500 eV (PAW, Γ point, dipole correction) then relaxed it for up to 12 steps, towards 0.12 eV/Å. Atoms tagged 0 stayed where the potentials put them, and those tagged 2 moved as one body. The undoped stacks' and crystalline oxides' values were calculated beforehand in the DFT code, with the same PAW files. A threshold shift is the vacuum step of a blank, which is the same stack with a layer of HfO₂, less this stack's. The blank's layer has as many cations as this one. What HSE06 adds to the blank is taken from a blank with eight. No cell was tested for whether bonds still join the silica to the hafnia.", "check_against_measurements": "At this dose the method failed its check. With La, Al and Y, mean shifts from the blank were 0.37 V off, where predicting no shift gives 0.29, though the three came out in the measured order. From the stack with no layer, which wasn't the check's zero, they were 0.20 V off. The measured values were interpolated or scaled from other doses, and the other elements and quantities are unchecked at this one. Measured with Y alone, in other stacks: −0.14 V for 0.1 nm of its oxide, and −0.22 V for 0.7 nm (Zheng et al., IEEE Transactions on Electron Devices, 2022).", "limits": "There is no silicon channel, gate metal or fixed charge, and the layer was put at the interface by hand. The potentials have no explicit long-range electrostatics. PET-MAD's energies favour large dipoles more than r²SCAN's do, so it probably exaggerates differences between layers. The slab's free faces can set its gap. The melt's height is fixed by an assumed volume for each oxide, which the added thickness mostly repeats.", "note": "This is one small glass. Its step scatters from glass to glass by 0.6 to 1.2 V, depending on the layer, so only the mean of many is a prediction. A state's shares are as the DFT code divides it among the atoms, and another division would give other shares.", "zero_of_the_shifts": "The blank only adds HfO₂ to HfO₂, which should shift nothing, yet its vacuum step lies 0.41 ± 0.05 V from that of the stack with no layer, for an unknown cause. So the zero of these shifts is unsure by about that much, and those from the blank were mostly more negative than the measured ones.", "threshold_shift_of_all_cells_V": {"mean": -0.667, "standard_error": 0.079, "cells": 128, "mean_from_the_stack_with_no_layer": -0.257}, "r2SCAN": {"vacuum_step_hafnia_less_silica_eV": 0.413, "slab_gap_eV": 3.321, "highest_filled_state_shares": {"O": 0.96, "Si": 0.0, "Hf": 0.03, "Y": 0.02}, "lowest_empty_state_shares": {"O": 0.69, "Si": 0.22, "Hf": 0.0, "Y": 0.09}, "threshold_shift_V": -1.67, "largest_force_left_eV_per_angstrom": 0.061, "dopants": {"Y": {"effective_coordination_number": 5.06, "oxygen_bond_angstrom": 2.25, "share_of_its_oxygens_on_Si": 0.35, "share_of_its_oxygens_on_Hf": 0.63}}, "Si_O_Si_bridges": 42, "oxygens_on_one_Si": 13, "O_O_bonds": 0}, "HSE06_on_that_structure": {"vacuum_step_hafnia_less_silica_eV": 0.339, "slab_gap_eV": 4.281}, "structure_from_the_learned_potentials": {"cell_angstrom": [10.5, 10.5, 31.0], "elements": "O Si Si O O Si Si O O Si O O Si O O O O O Si O O O O O O O O O Si O O Si O O O Si Si O O O Si O O O Si O O Si O O Si Si Si O Si O O O O Si O O Si Si Si O Si Si O O O O Hf Hf O Hf Hf O O O Hf Hf O O O O O O O O O O Hf O O O Hf Hf Hf O O O O O O Hf O Hf O O O O O O O O O Hf Hf Hf O O O Hf O O O Hf O O Hf Hf Hf O O Hf O O Hf O O Hf O Hf O O O Y O O O Y Y Y Y O O O Y Y O O O O O Y O O O Y Y Y O Y", "tags": "100010111110100100110000101010101110111100001000010111000110101000100110121112112212122212122221121221112221121211222221211111121211212222111122111111111111111111111111111111", "positions_angstrom": [[10.118, 10.416, 10.368], [2.773, 7.508, 6.307], [5.548, 6.995, 7.111], [3.584, 1.217, 8.052], [2.832, 1.732, 10.609], [3.217, 6.475, 8.817], [0.027, 4.784, 10.727], [3.241, 3.417, 12.635], [4.079, 10.071, 10.131], [5.112, 9.197, 14.202], [8.133, 2.402, 9.675], [2.497, 7.604, 7.906], [2.391, 2.845, 13.989], [8.548, 8.969, 6.149], [0.393, 4.509, 6.886], [8.541, 6.95, 13.386], [6.854, 7.806, 7.623], [10.115, 5.268, 9.249], [3.987, 1.073, 9.595], [2.289, 1.249, 13.677], [9.142, 8.653, 8.719], [6.147, 5.694, 6.349], [2.276, 0.732, 5.92], [8.913, 0.657, 7.686], [1.327, 3.82, 10.716], [10.33, 0.14, 5.542], [0.976, 3.594, 13.947], [8.212, 4.478, 7.593], [8.252, 8.53, 13.666], [4.796, 1.503, 5.77], [9.232, 4.15, 11.482], [2.027, 4.667, 6.839], [2.873, 6.745, 10.377], [9.092, 9.263, 14.784], [5.321, 1.94, 9.968], [0.05, 9.358, 9.14], [5.471, 3.568, 9.773], [4.81, 0.031, 15.015], [4.725, 9.514, 12.662], [5.1, 5.622, 14.146], [6.69, 4.342, 7.05], [7.545, 0.778, 5.426], [4.416, 7.71, 6.155], [2.776, 3.269, 6.43], [8.692, 0.116, 11.179], [5.593, 3.934, 8.192], [2.401, 5.958, 5.871], [9.656, 5.201, 7.701], [9.346, 6.672, 7.09], [8.495, 1.513, 11.946], [8.824, 0.057, 6.154], [2.824, 3.344, 11.095], [1.54, 7.395, 11.093], [0.84, 8.199, 9.885], [1.202, 10.078, 6.247], [2.55, 5.073, 8.327], [4.798, 6.534, 8.471], [0.536, 6.127, 11.575], [4.019, 4.106, 10.286], [6.364, 1.635, 6.183], [6.686, 4.09, 10.707], [6.475, 1.238, 7.765], [7.933, 3.048, 11.456], [3.366, 1.736, 6.536], [7.773, 1.135, 8.748], [0.888, 9.844, 7.837], [3.775, 6.341, 14.903], [8.456, 7.984, 7.415], [6.737, 3.186, 5.938], [3.984, 5.997, 16.493], [7.538, 10.458, 9.942], [1.851, 8.677, 5.654], [4.407, 3.958, 21.161], [4.628, 2.218, 25.148], [8.035, 1.133, 19.786], [7.883, 1.996, 21.585], [1.127, 9.124, 21.372], [2.877, 1.07, 25.573], [1.252, 0.027, 19.94], [10.19, 5.166, 16.026], [2.875, 10.135, 24.045], [6.38, 10.134, 24.043], [4.28, 6.016, 20.476], [4.627, 3.471, 23.567], [10.203, 0.662, 17.713], [6.38, 8.761, 25.513], [9.878, 8.76, 25.525], [8.138, 8.723, 23.562], [3.375, 9.27, 17.753], [2.875, 6.322, 25.574], [6.373, 9.516, 17.013], [4.628, 0.746, 23.758], [9.875, 4.88, 24.049], [8.127, 5.999, 23.754], [6.378, 1.069, 25.572], [7.857, 3.599, 20.398], [8.307, 9.034, 21.257], [4.627, 7.468, 25.145], [1.537, 10.237, 18.081], [1.119, 8.722, 23.562], [8.13, 3.473, 23.565], [4.751, 8.711, 20.484], [6.864, 4.864, 16.196], [6.714, 10.35, 21.868], [1.126, 0.75, 23.756], [2.874, 4.882, 24.052], [4.626, 5.996, 23.759], [1.149, 3.343, 21.411], [6.128, 5.126, 21.983], [6.379, 3.51, 25.52], [1.794, 5.728, 18.375], [8.129, 0.749, 23.753], [1.897, 7.797, 20.096], [9.858, 10.077, 21.975], [1.126, 3.471, 23.569], [2.873, 8.762, 25.513], [6.377, 6.321, 25.572], [8.129, 2.216, 25.147], [6.377, 4.883, 24.049], [8.664, 5.136, 17.137], [4.628, 8.721, 23.562], [3.012, 2.342, 21.226], [2.823, 9.931, 22.039], [6.118, 9.069, 18.96], [5.814, 2.344, 21.197], [8.062, 9.046, 19.256], [9.907, 7.706, 20.866], [8.129, 7.468, 25.145], [8.238, 7.164, 16.822], [9.873, 3.508, 25.523], [9.718, 2.105, 19.051], [4.543, 0.432, 16.981], [1.124, 7.47, 25.146], [0.34, 8.498, 17.792], [9.874, 6.317, 25.574], [9.878, 10.13, 24.047], [9.877, 1.065, 25.574], [1.125, 5.997, 23.758], [5.14, 7.165, 21.75], [10.142, 4.794, 21.94], [4.305, 7.954, 14.887], [0.357, 6.94, 19.056], [2.877, 3.511, 25.524], [1.126, 2.216, 25.151], [2.334, 6.222, 14.287], [4.407, 3.682, 19.112], [8.195, 9.377, 12.155], [4.441, 0.565, 21.115], [1.814, 8.421, 12.265], [3.369, 3.255, 15.252], [7.177, 3.46, 12.957], [3.538, 7.085, 18.666], [6.173, 7.03, 16.273], [6.417, 2.571, 18.809], [0.336, 5.586, 14.081], [2.721, 1.324, 17.432], [2.687, 4.725, 21.982], [9.958, 2.162, 21.25], [5.639, 3.486, 15.02], [2.733, 10.357, 12.192], [7.042, 7.458, 21.307], [0.965, 3.192, 19.299], [6.638, 8.545, 14.155], [9.237, 5.734, 19.01], [8.526, 3.159, 17.852], [5.933, 9.004, 10.887], [6.162, 7.058, 11.179], [5.586, 2.163, 16.769], [5.272, 0.528, 18.976], [8.334, 5.57, 21.064], [8.83, 9.273, 16.985], [2.658, 3.662, 17.773], [5.7, 7.247, 18.337], [6.788, 5.699, 12.581]]}, "structure_after_r2SCAN": {"cell_angstrom": [10.5, 10.5, 31.0], "elements": "O Si Si O O Si Si O O Si O O Si O O O O O Si O O O O O O O O O Si O O Si O O O Si Si O O O Si O O O Si O O Si O O Si Si Si O Si O O O O Si O O Si Si Si O Si Si O O O O Hf Hf O Hf Hf O O O Hf Hf O O O O O O O O O O Hf O O O Hf Hf Hf O O O O O O Hf O Hf O O O O O O O O O Hf Hf Hf O O O Hf O O O Hf O O Hf Hf Hf O O Hf O O Hf O O Hf O Hf O O O Y O O O Y Y Y Y O O O Y Y O O O O O Y O O O Y Y Y O Y", "tags": "100010111110100100110000101010101110111100001000010111000110101000100110121112112212122212122221121221112221121211222221211111121211212222111122111111111111111111111111111111", "positions_angstrom": [[10.159, 10.469, 10.276], [2.773, 7.508, 6.307], [5.548, 6.995, 7.111], [3.584, 1.217, 8.052], [2.864, 1.629, 10.594], [3.217, 6.475, 8.817], [0.087, 4.738, 10.697], [3.381, 3.318, 12.538], [4.158, 9.993, 10.037], [5.443, 8.964, 13.954], [8.199, 2.385, 9.646], [2.497, 7.604, 7.906], [2.549, 2.775, 13.902], [8.548, 8.969, 6.149], [0.393, 4.509, 6.886], [8.907, 6.813, 13.147], [6.854, 7.806, 7.623], [10.115, 5.268, 9.249], [4.021, 1.01, 9.578], [2.448, 1.171, 13.635], [9.142, 8.653, 8.719], [6.147, 5.694, 6.349], [2.276, 0.732, 5.92], [8.913, 0.657, 7.686], [1.355, 3.732, 10.649], [10.33, 0.14, 5.542], [1.146, 3.542, 13.778], [8.212, 4.478, 7.593], [8.562, 8.375, 13.423], [4.796, 1.503, 5.77], [9.28, 4.106, 11.428], [2.027, 4.667, 6.839], [2.934, 6.782, 10.369], [9.449, 9.16, 14.453], [5.347, 1.894, 9.949], [0.05, 9.358, 9.14], [5.476, 3.524, 9.765], [5.144, -0.148, 14.668], [4.975, 9.184, 12.417], [5.404, 5.488, 13.87], [6.69, 4.342, 7.05], [7.545, 0.778, 5.426], [4.416, 7.71, 6.155], [2.776, 3.269, 6.43], [8.748, 0.06, 11.109], [5.593, 3.934, 8.192], [2.401, 5.958, 5.871], [9.656, 5.201, 7.701], [9.346, 6.672, 7.09], [8.553, 1.437, 11.885], [8.824, 0.057, 6.154], [2.851, 3.25, 11.042], [1.574, 7.391, 11.074], [0.826, 8.178, 9.881], [1.202, 10.078, 6.247], [2.55, 5.073, 8.327], [4.798, 6.534, 8.471], [0.654, 6.066, 11.514], [4.005, 4.044, 10.204], [6.364, 1.635, 6.183], [6.724, 4.002, 10.657], [6.475, 1.238, 7.765], [8.009, 2.964, 11.385], [3.366, 1.736, 6.536], [7.773, 1.135, 8.748], [0.888, 9.844, 7.837], [4.124, 6.179, 14.69], [8.456, 7.984, 7.415], [6.737, 3.186, 5.938], [4.411, 5.757, 16.237], [7.552, 10.448, 9.898], [1.851, 8.677, 5.654], [4.942, 3.749, 20.78], [5.173, 1.99, 24.743], [8.564, 0.894, 19.405], [8.425, 1.749, 21.21], [1.644, 8.949, 20.983], [3.422, 0.842, 25.167], [1.704, -0.133, 19.563], [10.742, 5.019, 15.975], [3.42, 9.908, 23.64], [6.925, 9.906, 23.638], [4.764, 5.828, 20.164], [5.172, 3.243, 23.162], [10.696, 0.429, 17.327], [6.925, 8.533, 25.108], [10.423, 8.532, 25.12], [8.683, 8.495, 23.157], [3.855, 9.037, 17.4], [3.42, 6.094, 25.169], [6.801, 9.265, 16.671], [5.173, 0.518, 23.352], [10.42, 4.652, 23.644], [8.672, 5.771, 23.349], [6.923, 0.841, 25.166], [8.418, 3.365, 20.016], [8.861, 8.804, 20.86], [5.172, 7.241, 24.74], [2.017, 9.989, 17.726], [1.664, 8.495, 23.157], [8.675, 3.245, 23.16], [5.246, 8.491, 20.118], [7.303, 4.685, 15.854], [7.259, 10.126, 21.46], [1.671, 0.522, 23.351], [3.419, 4.654, 23.647], [5.171, 5.768, 23.354], [1.676, 3.127, 21.014], [6.671, 4.917, 21.583], [6.924, 3.283, 25.114], [2.297, 5.499, 18.122], [8.674, 0.522, 23.348], [2.38, 7.684, 19.64], [10.379, 9.886, 21.581], [1.671, 3.244, 23.164], [3.418, 8.534, 25.108], [6.922, 6.093, 25.167], [8.674, 1.988, 24.742], [6.922, 4.655, 23.644], [9.088, 4.934, 16.874], [5.173, 8.493, 23.157], [3.557, 2.134, 20.803], [3.349, 9.731, 21.632], [6.644, 8.836, 18.639], [6.363, 2.137, 20.802], [8.603, 8.836, 18.854], [10.445, 7.506, 20.494], [8.674, 7.241, 24.74], [8.716, 6.966, 16.387], [10.418, 3.281, 25.118], [10.23, 1.874, 18.681], [4.998, 0.198, 16.693], [1.669, 7.242, 24.741], [0.825, 8.247, 17.362], [10.419, 6.089, 25.169], [10.422, 9.903, 23.642], [10.422, 0.838, 25.169], [1.67, 5.769, 23.353], [5.682, 6.963, 21.389], [10.693, 4.581, 21.53], [4.634, 7.783, 14.709], [0.845, 6.725, 18.674], [3.422, 3.283, 25.119], [1.671, 1.988, 24.746], [2.678, 6.102, 14.073], [4.963, 3.507, 18.749], [8.368, 9.232, 11.959], [4.981, 0.36, 20.752], [1.856, 8.408, 12.249], [3.561, 3.185, 15.122], [7.283, 3.351, 12.869], [4.038, 6.875, 18.368], [6.622, 6.846, 15.975], [6.932, 2.35, 18.458], [0.644, 5.576, 14.023], [3.197, 1.081, 17.129], [3.21, 4.502, 21.586], [10.483, 1.947, 20.864], [5.947, 3.369, 14.793], [2.988, 10.229, 12.255], [7.56, 7.263, 20.866], [1.454, 2.978, 18.918], [6.955, 8.29, 13.913], [9.646, 5.602, 18.68], [9.009, 2.943, 17.491], [6.041, 8.772, 10.567], [6.532, 6.89, 10.904], [5.982, 1.964, 16.436], [5.797, 0.297, 18.629], [8.838, 5.328, 20.729], [9.334, 9.082, 16.655], [3.148, 3.459, 17.461], [6.23, 7.008, 18.035], [7.101, 5.622, 12.416]]}, "run_times": ["melt and quench of 2 cells with the learned potential PET-MAD, 64 runs (174 atoms): 2,222 to 5,512 s each on 4 vCPUs (AMD EPYC, Intel Xeon).", "r²SCAN relaxation, 128 runs (174 atoms): 111 to 937 s each on 16 vCPUs (AMD EPYC, Intel Xeon).", "HSE06 single point, 4 runs (174 atoms): 446 to 554 s each on 16 vCPUs (AMD EPYC)."]}